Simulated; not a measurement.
{"formula": "FrHg3F9", "space_group": "P6/mmm", "property": "electric field gradients and quadrupole couplings", "method": {"name": "r²SCAN", "program": "dft", "known_error": "These runs use's own PAW data, which differ from the ground state's."}, "notes": ["The gradients are for atoms at rest. Vzz is the tensor's principal value of largest size. A coupling is the size of eQVzz/h, for the isotope's tabulated quadrupole moment Q (Stone, IAEA, INDC(NDS)-0833, 2021). A site's number counts its element's sites in the structure's order.", "Spin–orbit coupling is left out, which can move the gradients at and beside Hg. In our tests it moved some heavy elements' by next to nothing, and Bi's in Bi₂Se₃ by over half.", "We haven't compared a gradient at Fr and Hg with measurement, so the known error doesn't cover it.", "The remaining notes are on the crystal's structure and ground state.", "Nearly all the compounds of Fr from which the hull is built are copies of like elements' compounds, so a missing competing phase is likelier than usual."], "caution": "Some of these results are doubtful; see the notes after them.", "values": {"sites": {"Fr": {"Vzz_1e21_V_per_m2": 8.02, "asymmetry": 0.0}, "Hg": {"Vzz_1e21_V_per_m2": 5.55, "asymmetry": 0.92, "Vzz_axis": "along c (towards a neighbouring F)", "isotope": "201Hg", "quadrupole_coupling_size_MHz": 51.9, "highest_NQR_line_MHz": 29.4}, "F1": {"Vzz_1e21_V_per_m2": 23.3, "asymmetry": 0.01}, "F2": {"Vzz_1e21_V_per_m2": 17.4, "asymmetry": 0.23}}}, "structure": {"cell": {"a": 8.227, "c": 4.306}, "sites": [["Fr", "1a", 0, 0, 0], ["Hg", "3g", 0.5, 0, 0.5], ["F", "3f", 0.5, 0, 0], ["F", "6m", 0.1966, 0.3932, 0.5]], "relaxed_in": "r²SCAN", "starting_structure": "a guess, made by putting other elements into another crystal's structure, with its cell estimated from like compounds, by learned potentials and a fit to DFT's volumes"}, "ground_state": {"method": "r²SCAN", "program": "dft", "energy_above_hull_meV_per_atom": 27, "magnetic_order": "none"}, "notes_on_the_results": {"notes": ["At Hg, a coarser mesh of k-points changes the gradient by 15%.", "At Fr, F1 and F2, a coarser mesh of k-points may change the gradient by up to a quarter, or by 0.04 × 10²¹ V/m² where it is small.", "Where the asymmetry is near 1, Vzz's sign and axis say little.", "The remaining notes are on the crystal's structure and ground state.", "By the formula's charges, there are holes on its Hg or its anions, which r²SCAN may spread too far. So the real crystal may have moments or a gap, as most other salts with such holes do in our calculations."]}, "run_times": {"this_property": ["r²SCAN single point with electric field gradients (13 atoms, 960 k-points): 44 s on 4 vCPUs (Intel Xeon).", "r²SCAN single point with electric field gradients on a coarser k-mesh as a check (13 atoms, 432 k-points): 30 s on 4 vCPUs (Intel Xeon).", "Together these used 4.9 vCPU-minutes."]}}